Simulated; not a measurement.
{"step": "N(CH3)2* → CH3NCH2* + H*", "covered_by": "O*, 20 in the cell, or 13.7 a nm²", "face": "θ-CuAl₂(001)", "about": "Part of a network of reactions for the thermal atomic layer deposition of CuAl2 on itself. The slab was cut from the crystal at rev-vdW-DF2's lattice (a = 6.044, c = 4.870 Å), and is 7.1 Å thick, with its lowest 55% of atoms held and Al outermost. In rev-vdW-DF2 it had the lowest surface energy of 29 endings of 9 low-index faces that aren't polar, each in its smallest cell, at chemical potentials midway between those of the film's equilibria with its two neighbouring solids. In rev-vdW-DF2's tests of this slab with Cl, CO and an adatom, a finer k-mesh than the energies' moved an energy of adsorption by up to 0.07 eV (5.8%), a wider cell (where the site was the same) by 0.02 eV (1.8%), and more held layers by 0.10 eV (8.0%), where the percentages are of those energies' mean size. The film is taken to be this form of the crystal, though it may grow in another, or be amorphous.", "method": "Plane-wave PAW DFT in our DFT code. rev-vdW-DF2 made the structures and vibrations, from starts that learned potentials proposed, and r²SCAN+rVV10, optB88-vdW and RPBE are single points on those structures. optB88-vdW is close kin to rev-vdW-DF2, so their agreement shows little. RPBE has no dispersion, so it binds large fragments too weakly, to the slab and to each other. A star marks what is adsorbed. Energies are electronic, with no zero-point energy unless they say so. PET-MAD ran with D3 dispersion. The slab is Al64Cu24, with its lowest 48 atoms held, in a cell of 1.46 nm² by 25 Å, with a dipole correction. Its k-mesh is 3×3 for structures and 3×3 for energies, which are extrapolated from a Gaussian smearing of 0.2 eV. Each energy had a search for lower electronic states. rev-vdW-DF2's also tested for a magnet, and the other methods have spin only where it found one. In a bond or a structure the slab's atoms are marked (s) and the layer's (l), and z is from the slab's highest atom under the layer alone. Atoms count as bonded within 1.22 times the sum of their covalent radii plus 0.1 Å, and hollows of different stacking aren't told apart. Wavenumbers are with the slab held still, so by the reduced mass the stretch of a bond to one of its atoms is too low, by up to about half where that atom is much the lighter. The layer is held still too, so the stretch of a heavy atom's bond to one of its light atoms can be several times too low. The layer's copies are spectators, and whatever the equation names is added to them. Every structure has that same count, which stay whole on the slab but are arranged anew, and its energy is taken against the layer alone, as its own search arranged it, which needn't be the lowest way. What is added can squeeze the spectators into the rest of a small cell, which can cost more than on a wide face at this coverage. Only a metal atom that is added, bare or in a complex, may bond to spectators, and not if one of its ligands is their like. Any other bond to one counts as another species, and so as another step. Whether such a layer would form, or last at a process's temperature, isn't tested here. Each reactant and product is at its lowest found, in a cell of its own with the whole layer.", "the_layer_alone_in_rev-vdW-DF2": {"copies_by_their_bonds": {"O to 3 Al": 12, "O to 2 Al and 1 Cu": 6, "O to 2 Al": 2}, "copies_under_a_slab_atom": 3, "it_rebuilds_the_face": "It moves atoms of the slab by up to about 1.8 Å."}, "search": "The learned potential PET-MAD began 18 scans and 40 guesses with the bonds half made, tried tops in 64 further arrangements of the spectators, and refined the lowest. DFT tried 2 of its lowest paths, and a lower one may exist. Moves between sites, of the spectators too, are taken to be faster than the step.", "known_errors": ["Against 15 barriers of small molecules on Ru, Rh, Ir and NiAl, derived from measurements (three are those of functionals that match molecular beams, one of them RPBE), the mean absolute error was 0.41 eV (46% of the mean size) in rev-vdW-DF2, 0.50 (55%) in r²SCAN+rVV10, 0.35 (39%) in optB88-vdW and 0.16 (18%) in RPBE. On average rev-vdW-DF2 put the 7 from the gas 0.56 eV (77%) too low, the 5 splittings on the surface 0.29 eV (31%) too low and the 3 recombinations 0.28 eV (22%) too high. In rev-vdW-DF2, 29 differences between them of over 0.2 eV (0.87 on average) were 58% off, and 86% had the right sign. So rev-vdW-DF2 missed our pass mark (0.2 eV and 25%, with differences under 50% off and 85% right in sign). RPBE met it. Trends between faces are barely tested. No measured case had a halogen, a precursor or a large ligand, or was on Mo or a silicide.", "That check is of clean faces. Among spectators only two values were checked, water's binding among O on Ru and CO's barrier to burning among O on Rh (with 0.44 of a layer, against the measured 0.5), and the mean absolute error was 0.18 eV (20% of the mean size) in rev-vdW-DF2, 0.33 (37%) in r²SCAN+rVV10, 0.18 (21%) in optB88-vdW and 0.27 (30%) in RPBE. These are too few for a pass.", "A lower arrangement may exist. A fragment that is no step's reactant has seldom had such a start.", "Of 161 random states and tops on covered faces, a search twice as long from another seed found one lower by over 0.1 eV for 29 (18%), by 1.12 eV at most, and only a higher one for 25. It found one for 1 of the 2 that had none.", "In 14 random cases with no spin in the narrower cells, VASP's r²SCAN+rVV10 gave the saddles' heights over their two ends within 0.008 eV of this program's on average (1.0% of their mean size), and 0.04 eV at worst."], "outcome": "The top is a saddle that was converged on DFT's forces, with a negative curvature along its mode. DFT relaxations from its two sides gave the structures before and after it. Those could stop at 0.05 eV/Å, so either may be a shelf and no true minimum.", "top_above_the_reactants_eV": {"covered": {"r²SCAN+rVV10": 2.03, "optB88-vdW": 2.35, "RPBE": 2.25}, "clean": {"rev-vdW-DF2": 0.96, "r²SCAN+rVV10": 1.19, "optB88-vdW": 0.91, "RPBE": 0.89}}, "top_above_the_products_eV": {"covered": {"r²SCAN+rVV10": 1.4, "optB88-vdW": 1.57, "RPBE": 1.1}, "clean": {"rev-vdW-DF2": 1.18, "r²SCAN+rVV10": 1.34, "optB88-vdW": 1.22, "RPBE": 1.05}}, "reaction_energy_eV": {"covered": {"r²SCAN+rVV10": 0.63, "optB88-vdW": 0.78, "RPBE": 1.15, "signs": "agree"}, "clean": {"rev-vdW-DF2": -0.22, "r²SCAN+rVV10": -0.14, "optB88-vdW": -0.31, "RPBE": -0.16}}, "rise_of_the_top_from_the_clean_face_eV": {"r²SCAN+rVV10": -0.09, "optB88-vdW": 0.17, "RPBE": 0.39, "signs": "differ"}, "rates": {"about": "By transition-state theory, at kT/h over the highest in free energy of the top and the two sides, with no tunnelling, diffusion or count of equivalent paths. Where two fragments meet, a constant is per site, and is to be multiplied by both coverages. The adsorbate's atoms vibrate harmonically on a rigid slab, with imaginary modes and those under 50 cm⁻¹ raised to that, which understates the entropy of what is loosely bound. They leave out the layer's own vibrations and the entropy of its arrangements.", "°C": [200, 300, 400], "forward": {"rev-vdW-DF2_zero_point_change_to_the_top_eV": -0.15, "rev-vdW-DF2_prefactor_over_the_top_at_300_°C_per_s": "1.3e+13", "log10_rate_constant_per_s": {"rev-vdW-DF2": [-7.2, -3.6, -1.1], "r²SCAN+rVV10": [-7.1, -3.5, -1.0], "optB88-vdW": [-10.4, -6.2, -3.3], "RPBE": [-9.3, -5.3, -2.5], "range": [3.3, 2.7, 2.3], "range_without_RPBE": [3.3, 2.7, 2.3]}}, "backward": {"rev-vdW-DF2_zero_point_change_to_the_top_eV": 0.01, "rev-vdW-DF2_prefactor_over_the_top_at_300_°C_per_s": "4.5e+13", "log10_rate_constant_per_s": {"rev-vdW-DF2": [-0.4, 2.1, 3.9], "r²SCAN+rVV10": [-1.4, 1.2, 3.1], "optB88-vdW": [-3.2, -0.2, 1.9], "RPBE": [1.8, 3.9, 5.4], "range": [5.0, 4.1, 3.5], "range_without_RPBE": [2.8, 2.3, 2.0]}}}, "in_rev-vdW-DF2": {"apart": {"N(CH3)2*": "N to 2 Al", "CH3NCH2*": "C to 1 Al; N to 2 Al", "H*": "H to 1 Al and 1 Cu"}, "along_the_path": {"before": {"eV_against_the_top_on_the_structures_mesh": -0.42, "parting_C1–H2_Å": 1.11, "bonded": "N to 1 Al"}, "top": {"eV_against_the_top_on_the_structures_mesh": 0.0, "parting_C1–H2_Å": 1.66, "bonded": "H to 1 Al; N to 1 Al"}, "after": {"eV_against_the_top_on_the_structures_mesh": -0.13, "parting_C1–H2_Å": 2.71, "bonded": "H to 1 Al; N to 1 Al"}}, "at_the_top": {"bonds_to_the_slab_Å": {"H2–Al(s)": [1.69], "N5–Al(s)": [1.93]}, "own_bonds_Å": {"C1–H3": 1.09, "C1–H4": 1.1, "C1–N5": 1.32, "N5–C6": 1.46, "C6–H7": 1.1, "C6–H8": 1.1, "C6–H9": 1.1}, "bader_charge_e": -0.76, "bader_charges_e": {"C1": 0.58, "H2": -0.52, "H3": 0.07, "H4": 0.06, "N5": -1.33, "C6": 0.33, "H7": 0.01, "H8": 0.02, "H9": 0.03}, "work_function_eV": {"the_layer_alone": 4.27, "with_it": 3.94}, "wavenumbers_cm-1": "253i 85 110 144 213 253 304 470 533 710 947 960 1086 1098 1137 1243 1356 1402 1438 1441 1488 1596 2906 2975 3000 3027 3095", "to_the_nearest_spectators_Å": ["H2–O(l) 2.72", "H2–O(l) 2.77", "N5–O(l) 2.83"]}}, "doubts": ["Some of these results are doubtful; see the notes after them."], "notes_on_the_results": {"doubts": ["N(CH3)2*, with the layer, moves an atom of the slab by about 1.86 Å, so it doesn't simply lie on the face as that was cut.", "CH3NCH2*, with the layer, moves an atom of the slab by about 2.02 Å, so it doesn't simply lie on the face as that was cut.", "H*, with the layer, moves an atom of the slab by about 2.19 Å, so it doesn't simply lie on the face as that was cut.", "The top, with the layer, moves an atom of the slab by about 1.6 Å, so it doesn't simply lie on the face as that was cut."]}, "run_times": ["a search for a fragment's layers with the learned potential PET-MAD (120 atoms): 2,505 s on 16 vCPUs (AMD EPYC).", "anneals by molecular dynamics, and relaxations with a learned potential, and not DFT (108 atoms): 103 s on one shared H100.", "relaxations with a learned potential, and not DFT (108 atoms): 1 s on one shared H100.", "rev-vdW-DF2 relaxation of a slab in our DFT code, 5 runs (108 atoms): 88 to 294 s each on 16 vCPUs (AMD EPYC).", "rev-vdW-DF2 single point on a slab in our DFT code, with a search for lower electronic states, 4 runs (108 to 117 atoms): 48 to 688 s each on 16 vCPUs (AMD EPYC, Intel Xeon).", "a search for a fragment's poses with the learned potential PET-MAD (97 atoms): 433 s on 16 vCPUs (AMD EPYC).", "a search for a step's saddles with the learned potential PET-MAD, 2 runs (97 to 117 atoms): 883 to 2,164 s each on 16 vCPUs (AMD EPYC, Intel Xeon).", "a search for a fragment's poses among spectators with the learned potential PET-MAD (117 atoms): 643 s on 16 vCPUs (AMD EPYC).", "rev-vdW-DF2 search for a saddle and its ends in our DFT code, with the learned potential PET-MAD choosing the steps (117 atoms): 1,614 s on 16 vCPUs (AMD EPYC).", "r²SCAN+rVV10 single point on a slab in our DFT code, with a search for lower electronic states, 2 runs (108 to 117 atoms): 171 to 229 s each on 16 vCPUs (AMD EPYC, Intel Xeon).", "optB88-vdW single point on a slab in our DFT code, with a search for lower electronic states, 2 runs (108 to 117 atoms): 57 to 139 s each on 16 vCPUs (AMD EPYC, Intel Xeon).", "RPBE single point on a slab in our DFT code, with a search for lower electronic states, 2 runs (108 to 117 atoms): 76 to 142 s each on 16 vCPUs (Intel Xeon).", "rev-vdW-DF2 force constants of an adsorbate by finite differences in our DFT code, 2 runs (117 atoms): 621 to 4,304 s each on 16 vCPUs (AMD EPYC, Intel Xeon)."]}